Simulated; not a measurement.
{"formula": "SrBi2Cu2O4Te2", "space_group": "I4/mmm", "property": "orbital make-up of the electronic states", "method": {"name": "r²SCAN+rVV10, with Löwdin's projections of the states", "program": "our DFT code", "known_error": "In our tests on 61 crystals, our DFT code and VASP agreed within 0.05 eV on a centre and 1 point on a share nine times in ten, but another choice of orbitals often changes a share by 10 to 60% of itself, and typically moves a centre by 0.1 eV, or by 0.3 for an early metal's d and 0.7 for a metal's p."}, "notes": ["Our DFT code projects the states on free atoms' orbitals, made orthogonal by Löwdin's method, and our own script averages over energy, so counts and shares are approximate.", "A shell's centre is the mean energy of the middle 80% of its filled states, over all its element's atoms, and its marks are the means around their 10% and 90% points. Its count includes its share of the bonds, so a formally empty shell has one too.", "What a shell has below the lowest energy that is counted, as in the 2s bands of N, O and F, is left out, so its count can be short.", "Energies are from the Fermi level, and states are counted down to −12 eV, or −17 for Bi 6s and Te 5s. A shell may have gaps between its marks, so its centre is a mean and needn't be a level. Weight in a distant band can pull a mark far out, and the centre too.", "Densities of states are of both spins, and are converged to about 5%, except beside narrow peaks and in dips. Those at the Fermi level are averaged over about 0.1 eV, so beside a steep edge they take in its tail.", "The rest of the states lies in shells that aren't named, such as most elements' outer s, or in no orbital, as between the atoms. Most metals' empty p shells aren't projected on, so their neighbours' counts and shares take in part of that weight.", "The empty d shell of Sr is projected on for the shares, and not for the counts.", "The d shell of Sr is wide enough to take in part of the neighbours' states, so its weight at the Fermi level can be too high.", "These states are calculated without spin–orbit coupling, which would split Bi 6p and Te 5p."], "structure": {"cell": {"a": 3.905, "c": 28.198}, "sites": [["Sr", "2a", 0, 0, 0], ["Bi", "4e", 0, 0, 0.4077], ["Cu", "4d", 0, 0.5, 0.25], ["O", "8g", 0, 0.5, 0.0579], ["Te", "4e", 0, 0, 0.1895]], "relaxed_in": "r²SCAN+rVV10", "starting_structure": "a calculated one from the Alexandria database"}, "values": {"filled_shells": {"Bi 6s": {"electrons_per_atom": 1.6, "centre_eV": -8.43, "lower_mark_eV": -10.2, "upper_mark_eV": -1.6}, "Bi 6p": {"electrons_per_atom": 1.6, "centre_eV": -3.26, "lower_mark_eV": -5.1, "upper_mark_eV": -1.0}, "Cu 3d": {"electrons_per_atom": 9.7, "centre_eV": -2.78, "lower_mark_eV": -3.9, "upper_mark_eV": -1.4}, "O 2p": {"electrons_per_atom": 5.0, "centre_eV": -1.98, "lower_mark_eV": -4.6, "upper_mark_eV": -0.5}, "Te 5s": {"electrons_per_atom": 1.9, "centre_eV": -11.28, "lower_mark_eV": -12.1, "upper_mark_eV": -6.8}, "Te 5p": {"electrons_per_atom": 4.5, "centre_eV": -2.82, "lower_mark_eV": -5.0, "upper_mark_eV": -0.5}}, "states_at_the_fermi_level_per_eV_per_atom": 0.33, "mean_states_per_eV_per_atom_in_ranges_from_the_fermi_level": {"−1.5 to 0 eV": 0.89, "−0.3 to 0 eV": 0.6, "0 to 0.3 eV": 0.22, "0 to 1.5 eV": 0.12}, "shares_at_the_fermi_level_percent": {"O 2p": 47, "Te 5p": 31, "Cu 3d": 13, "Bi 6s": 3, "Bi 6p": 2, "Sr 4d": 1, "the rest": 3}, "states_at_the_fermi_level_per_eV_per_atom_of_its_element": {"Sr 4d": 0.039, "Bi 6s": 0.062, "Bi 6p": 0.031, "Cu 3d": 0.23, "O 2p": 0.42, "Te 5s": 0.006, "Te 5p": 0.57}}, "ground_state": {"method": "r²SCAN+rVV10", "program": "our DFT code", "energy_above_hull_meV_per_atom": 77, "magnetic_order": "none"}, "notes_on_the_results": {"notes": ["Within 1.5 eV of the Fermi level the density of states, per eV and atom and averaged over about 0.1 eV, is highest (1.24) at −1.10 eV. It stays above half of that from −1.38 to −0.18 eV. Within 1.5 eV of the Fermi level it is lowest (0.000) at the upper end of that range."]}, "run_times": {"this_property": ["Our DFT code, r²SCAN+rVV10 single point with density of states, 2 runs (11 atoms, 9×9×9 k-mesh, 17×17×17 k-mesh for the density of states): 42 to 46 s each on 16 vCPUs (AMD EPYC).", "Of these, the runs added for the analysis of the shells (methods run: r²SCAN+rVV10) used 11 vCPU-minutes.", "Of these, the runs added for the analysis of the Fermi level (methods run: r²SCAN+rVV10) used 12 vCPU-minutes.", "A calculation may also rest on runs that weren't added for it."]}}